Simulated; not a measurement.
{"film": "amorphous In–Ga–Zn oxide (In:Ga:Zn = 1:3:6)", "defect": "one H in an oxygen vacancy", "method": "Plane-wave PAW DFT in VASP 6.6.1, with the potentials In_d, Ga_d_GW, Zn, O and H, at 450 eV, in a periodic amorphous cell of about 72 metal atoms, made self-consistent at the one k-point (¼, ¼, ¼). Each run begins with a rough one in PBEsol, which in a charged cell gives a BRMIX warning, as it starts from neutral atoms. Every run is a single point at a structure that r²SCAN relaxed in our DFT code, in a cell that a learned potential had quenched. A defect's structure is a minimum from a search about one site. It needn't be the lowest there, nor its charge the stable one. The cell has one defect for about 100 O, and a uniform background cancels any charge. Its O are matched to the perfect film's by the least movement, which also names any vacant site, and a distance from the defect is from the nearest of that site and its H. r²SCAN and LAK are meta-GGAs, and HSE06 is a screened hybrid. A hyperfine coupling, as ESR or ENDOR sees it, is between the cell's one unpaired electron and a nucleus, with the atoms at rest, scalar relativity and no spin–orbit coupling. It has an isotropic (Fermi contact) part and a dipolar one, and its principal values include both. The core's polarisation is included for O, and left out for the metals. The nuclear g-factors are 5.586 for ¹H, −0.758 for ¹⁷O, 1.231 for ¹¹⁵In, 1.344 for ⁶⁹Ga and 0.350 for ⁶⁷Zn, from PySCF's table. An atom's spin is that within its own sphere, so the atoms' spins add up to less than one, and H's small sphere holds only about 37% of a neutral H atom's. The spread is the share of the atoms over which the spin lies, by the participation ratio of their spins' sizes. The pattern's standard deviation is that in field of all the ESR lines together, resolved splittings included, from the couplings of all the cell's In, Ga and H, taken as those isotopes, over all directions, at a g of 2 and in a much greater field. It isn't one line's width, and where one nucleus gives most of it, ESR may see separate lines. In, Ga and Zn count as bonded to O within 2.65, 2.35 and 2.5 Å, and to H within 2.45, 2.2 and 2.25, and H to O within 1.3.", "film's_making": "The film is modelled by 8 cubic, periodic and stoichiometric cells of 154 atoms, with no surface and no hydrogen of their own. A learned potential cooled each from a melt, at 10 K/ps from 1,900 to 700 K, at no pressure. r²SCAN relaxed the cells to zero pressure, though a cube keeps a shear stress of about 1 GPa, and aged them: it put a vacancy (neutral, and +2) or a proton at each O, or a hydride beside each metal atom, relaxed, undid that and relaxed again, and kept any form that was over 0.04 eV lower with no O–O or metal–metal bond. A wider search can still find lower ones. A sputtered or ALD film isn't made so, and its structure may differ.", "known_errors": "Such a form is almost never the stable one, and many sites have none. Of about 2,100, 99% lay over the mean of the two neighbouring charges in HSE06, and a neutral H atom by 1.7 to 3.2 eV. In eight small radicals in r²SCAN, each element's largest principal values were on average within 3% of those of PySCF with all electrons. In another, whose spin lies in a p orbital of O, r²SCAN's isotropic part there was 50% too large, and HSE06's 4%. At a Zn with spin in its d shell, the core's term that is left out can exceed the isotropic coupling. In six defects' cells in r²SCAN, four k-points moved the largest isotropic coupling by at most 3%, though in three the gap closed, so a larger cell, which wasn't tried, might not hold the electron so. LAK's and HSE06's values are at r²SCAN's structure, and would differ at their own. No second code has repeated a film.", "lab_check": "Against the largest principal values at ten nuclei, of interstitial Zn in ZnSe, H in CaF₂, muonium in MgO and the radicals ZnH, GaO and InO, HSE06's median miss was 5%, with eight within 30%, which passes our bars of 15% and three quarters. r²SCAN's was 5%, and LAK's 6%. But the only Ga and In among them, in GaO and InO, were 46 and 68% too small in HSE06, 30 and 44% in r²SCAN, and 10 and 12% in LAK. We found no measured coupling of a vacancy, or in a film.", "series": "Hyperfine couplings: single H atoms in oxygen vacancies in amorphous In–Ga–Zn oxide (In:Ga:Zn = 1:3:6)", "cell": {"name": "cell 3, site 120", "atoms_with_no_defect": "In7 Ga21 Zn42 O84", "side_Å": 12.53, "film's_density_g/cm³": 5.44}, "charge": "0", "hydrogen_is": "H on metal", "metals_about_the_vacant_site_in_the_perfect_film": "GaZn3", "atoms_within_4_Å_of_the_defect_or_described_below,_by_their_numbers_in_this_cell,_xyz_in_Å": "the vacant site: -0.98 0.14 -0.80; H 153: 0.00 0.00 0.00; Zn 60: -0.02 -0.79 -1.55; Zn 52: 0.47 1.43 0.39; Zn 43: -2.17 0.70 -2.17; O 150: -2.80 1.41 -0.44; Ga 21: -2.99 -0.01 0.69; O 129: -0.27 -2.13 1.82; O 145: 0.05 -2.65 -1.05; O 84: -1.93 0.28 2.11; O 136: -1.21 2.31 -2.77; O 111: 2.73 -1.13 0.22; O 70: 1.22 -0.18 -2.86; Zn 32: 1.66 -1.95 1.71; O 118: 2.29 2.14 0.27; O 81: -0.42 3.17 0.50; O 91: 0.56 2.03 2.50; Ga 8: 3.34 0.57 0.17; O 89: -3.86 -1.45 0.14; Zn 58: -1.40 2.23 2.20; Ga 12: -0.68 -3.37 0.52; O 140: -3.33 -0.09 -3.45; In 3: 0.19 1.19 -4.02; Ga 22: -1.25 -1.29 3.18; In 2: -1.42 3.87 -1.14; O 88: 2.12 -0.57 3.09; Zn 69: 2.15 -3.08 -1.06; Ga 24: 1.11 0.82 3.73; In 5: 3.27 -0.64 -3.15", "about_this_form": ["In r²SCAN this form's highest filled level lies over the conduction edge or within 0.3 eV of it, so in a larger cell the band may take its electrons."], "electrons": "one more than O²⁻, OH⁻, H⁻ and H₂ need", "spin's_spread": {"r²SCAN": 0.056, "LAK": 0.056, "HSE06": 0.049}, "atom_with_the_most_spin_in_its_sphere": {"r²SCAN": "Zn 43", "LAK": "Zn 60", "HSE06": "Zn 43"}, "nuclei,_which_are_any_H_and_the_atoms_with_the_most_spin_or_contact_density": [{"nucleus": "¹H of atom 153", "neighbours_(and_how_many_O_each_metal_has)": "Zn at 1.56 Å (3 O), Zn at 1.75 Å (2 O); nearest O at 2.81 and 2.85 Å", "spin_in_s,_p_and_d": {"r²SCAN": "0.015 0.001 0.000", "LAK": "0.014 0.001 0.000", "HSE06": "0.014 0.001 0.000"}, "isotropic_coupling_MHz": {"r²SCAN": 59.7, "LAK": 55.8, "HSE06": 56.0}, "principal_values_MHz": {"r²SCAN": [55.3, 55.9, 67.8], "LAK": [51.3, 52.0, 64.2], "HSE06": [51.3, 51.9, 64.7]}}, {"nucleus": "⁶⁷Zn of atom 60", "neighbours": "O at 1.90 and 1.92 Å; H at 1.75 Å; nearest metal Zn at 2.69 Å", "from_the_defect_Å": 1.54, "in_the_perfect_film": "O at 1.90, 1.90, 1.92 and 2.07 Å; nearest metal Zn at 2.83 Å", "moved_from_there_Å": 0.56, "spin_in_s,_p_and_d": {"r²SCAN": "0.055 0.059 0.009", "LAK": "0.056 0.063 0.007", "HSE06": "0.059 0.062 0.009"}, "isotropic_coupling_MHz": {"r²SCAN": 250, "LAK": 246, "HSE06": 262}, "principal_values_MHz": {"r²SCAN": [237, 240, 273], "LAK": [232, 235, 270], "HSE06": [248, 251, 286]}}, {"nucleus": "⁶⁷Zn of atom 43", "neighbours": "O at 1.90, 1.96 and 1.98 Å; nearest metal Zn at 2.69 Å", "from_the_defect_Å": 1.9, "in_the_perfect_film": "O at 1.88, 1.93, 2.02 and 2.03 Å; nearest metal Ga at 2.67 Å", "moved_from_there_Å": 0.25, "spin_in_s,_p_and_d": {"r²SCAN": "0.052 0.057 0.014", "LAK": "0.054 0.060 0.011", "HSE06": "0.057 0.060 0.013"}, "isotropic_coupling_MHz": {"r²SCAN": 237, "LAK": 235, "HSE06": 250}, "principal_values_MHz": {"r²SCAN": [224, 228, 260], "LAK": [221, 225, 260], "HSE06": [236, 241, 274]}}, {"nucleus": "¹⁷O of atom 70", "neighbours_(and_how_many_O_each_metal_has)": "Zn at 1.90 Å (2 O), In at 2.07 Å (5 O), In at 2.13 Å (5 O)", "from_the_defect_Å": 3.03, "in_the_perfect_film": "Zn at 1.90 Å (4 O), In at 2.07 Å (5 O), In at 2.11 Å (5 O)", "moved_from_there_Å": 0.12, "spin_in_s,_p_and_d": {"r²SCAN": "0.006 0.039 0.000", "LAK": "0.006 0.042 0.000", "HSE06": "0.006 0.037 0.000"}, "isotropic_coupling_MHz": {"r²SCAN": -51.2, "LAK": -51.4, "HSE06": -52.9}, "principal_values_MHz": {"r²SCAN": [-43.2, -43.4, -67.1], "LAK": [-43.6, -43.8, -66.7], "HSE06": [-44.8, -45.3, -68.7]}}, {"nucleus": "¹⁷O of atom 136", "neighbours_(and_how_many_O_each_metal_has)": "Zn at 1.96 Å (3 O), Zn at 2.05 Å (4 O), In at 2.19 Å (5 O), In at 2.26 Å (5 O)", "from_the_defect_Å": 2.94, "in_the_perfect_film": "Zn at 1.93 Å (4 O), Zn at 2.03 Å (4 O), In at 2.14 Å (5 O), In at 2.26 Å (5 O)", "moved_from_there_Å": 0.1, "spin_in_s,_p_and_d": {"r²SCAN": "0.005 0.039 0.000", "LAK": "0.005 0.040 0.000", "HSE06": "0.005 0.038 0.000"}, "isotropic_coupling_MHz": {"r²SCAN": -42.8, "LAK": -42.9, "HSE06": -45.4}, "principal_values_MHz": {"r²SCAN": [-35.0, -35.2, -58.2], "LAK": [-35.5, -35.5, -57.6], "HSE06": [-37.4, -37.8, -61.0]}}, {"nucleus": "⁶⁷Zn of atom 52", "neighbours": "O at 1.95, 1.96 and 2.20 Å; H at 1.56 Å; nearest metal Zn at 2.73 Å", "from_the_defect_Å": 1.56, "in_the_perfect_film": "O at 1.96, 1.99, 2.09, 2.24 and 2.35 Å; nearest metal Zn at 2.76 Å", "moved_from_there_Å": 0.17, "spin_in_s,_p_and_d": {"r²SCAN": "0.016 0.012 0.002", "LAK": "0.016 0.012 0.001", "HSE06": "0.016 0.011 0.002"}, "isotropic_coupling_MHz": {"r²SCAN": 76.5, "LAK": 73.3, "HSE06": 72.6}, "principal_values_MHz": {"r²SCAN": [74.1, 74.3, 81.1], "LAK": [71.0, 71.1, 77.8], "HSE06": [70.3, 70.4, 77.0]}}, {"nucleus": "¹¹⁵In of atom 5", "neighbours": "O at 2.10, 2.11, 2.13, 2.21 and 2.29 Å; nearest metal Zn at 3.19 Å", "from_the_defect_Å": 4.59, "in_the_perfect_film": "O at 2.11, 2.11, 2.12, 2.20 and 2.24 Å; nearest metal Zn at 3.13 Å", "moved_from_there_Å": 0.06, "spin_in_s,_p_and_d": {"r²SCAN": "0.006 0.004 0.001", "LAK": "0.006 0.004 0.001", "HSE06": "0.006 0.004 0.001"}, "isotropic_coupling_MHz": {"r²SCAN": 197, "LAK": 160, "HSE06": 167}, "principal_values_MHz": {"r²SCAN": [192, 192, 206], "LAK": [155, 155, 170], "HSE06": [162, 162, 177]}}], "ESR_pattern's_standard_deviation_mT": {"whole": {"r²SCAN": 20.9, "LAK": 17.1, "HSE06": 17.6}, "without_the_nucleus_that_adds_most": {"r²SCAN": 5.6, "LAK": 4.7, "HSE06": 4.1}}, "run_times": ["r²SCAN single point with spin, and hyperfine couplings, in VASP (154 atoms): 1,440 s on 16 vCPUs (AMD EPYC).", "LAK single point with spin, and hyperfine couplings, in VASP (154 atoms): 1,034 s on 16 vCPUs (AMD EPYC).", "HSE06 single point with spin, and hyperfine couplings, in VASP (154 atoms): 3,117 s on 32 vCPUs (Intel Xeon)."]}